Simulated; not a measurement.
{"formula": "W2CrMn3", "space_group": "R-3m", "property": "relaxed structure and formation energy", "method": {"name": "r²SCAN", "program": "dft", "known_error": "On magnetic metals in our tests, it missed measured formation enthalpies by 0.08 eV per atom and volumes by 2% on average. Its competing phases and elements may have used any of our builds. Put on one zero, their energies agreed within 0.13 meV per atom in nine of ten, but about one magnetic run in fifty ended in another state."}, "notes": ["A learned potential took the relaxation's first steps, and DFT finished it. No distortion of lower symmetry was looked for, except any that an order of spins or orbitals brings, so the crystal may be unstable against one.", "The values with spin–orbit coupling rest on a further run, with no atom moved and the spins started along c. All the others leave it out.", "The hull is built from a list of measured and predicted phases of these elements, in the same method. Most of those were relaxed by a learned potential and then loosely by DFT, which in a few left the potential's cell as it was.", "In our tests the cohesive energies of 22 transition metals missed by 0.4 eV per atom on average, and a compound carries its elements' errors in proportion.", "The states at the Fermi level are averaged over about 0.1 eV.", "The formation energy is relative to bcc W, antiferromagnetic bcc Cr and antiferromagnetic δ-Mn (lower in r²SCAN than its usual form).", "Our list of phases has no other structure of this formula, so none was compared.", "r²SCAN puts the magnetic metals Cr, Fe and Co too low in energy beside many of their compounds, so one that has been made can seem unstable, most of all where that element is among its competing phases. In our tests, the formation energies of CoSb, Co₂P, Zr₂Co, HfCo₂, FeGe, FeSi and Cr₃Si lay about 0.1 to 0.2 eV per atom above measured ones, but those of Pt's alloys with Cr or Fe (CrPt₃, FePt, FePt₃ and Fe₃Pt) lay about as far below.", "r²SCAN can give a metal moments that are too large, or that the real one lacks, and can choose the wrong order."], "values": {"formation_energy_eV_per_atom": 0.158, "energy_above_hull_meV_per_atom": 158, "cohesive_energy_eV_per_atom": 4.69, "band_gap_eV": 0.0, "states_at_fermi_level_per_eV_per_atom": 0.82, "unenhanced_sommerfeld_coefficient_mJ_per_K2_per_mol_of_atoms": 1.93, "density_g_per_cm3": 12.42, "volume_Å3_per_atom": 13.03, "magnetic_order": "ferrimagnetic", "kind_of_order_is_decided_in_this_method": true, "net_moment_μB_per_formula_unit": 5.0, "formation_energy_with_spin_orbit_eV_per_atom": 0.164, "band_gap_with_spin_orbit_eV": 0.0, "states_at_fermi_level_with_spin_orbit_per_eV_per_atom": 0.89, "dimensions_of_bonding": 3, "is_polar": false, "nearest_neighbours_Å": {"Cr–Mn": 2.37, "W–Mn": 2.78}, "neighbours": {"W": "9 Mn (3 at 2.78 and 6 at 2.82 Å), 4 W (1 at 2.83 and 3 at 2.97 Å) and 3 Cr at 2.85 Å", "Cr": "6 Mn at 2.37 Å and 6 W at 2.85 Å [icosahedron]", "Mn": "2 Cr at 2.37 Å, 4 Mn at 2.43 Å and 6 W (2 at 2.78 and 4 at 2.82 Å) [icosahedron]"}, "lowest_mixture_of_other_formulas": [{"formula": "Mn", "share_of_atoms": 0.5}, {"formula": "W", "share_of_atoms": 0.333}, {"formula": "Cr", "share_of_atoms": 0.167}], "energy_above_that_mixture_meV_per_atom": 158}, "structure": {"cell": {"a": 4.865, "c": 11.439}, "sites": [["W", "6c", 0, 0, 0.3761], ["Cr", "3a", 0, 0, 0], ["Mn", "9d", 0.5, 0, 0.5]], "relaxed_in": "r²SCAN", "before_relaxation": {"source": "a calculated one from the Alexandria database", "space_group": "R-3m", "cell": {"a": 4.775, "c": 11.505}, "sites": [["W", "6c", 0, 0, 0.374], ["Cr", "3a", 0, 0, 0], ["Mn", "9d", 0.5, 0, 0.5]]}}, "run_times": {"relaxation_and_ground_state": ["The learned potential PET-OMat, first guess at the structure, which DFT may not use (6 atoms): 7 s on 4 vCPUs (AMD EPYC).", "r²SCAN single point, 3 runs (6 atoms, spin-polarised): from 13 s (5×5×5 k-mesh) to 36 s (484 k-points, light settings) on 4 vCPUs (AMD EPYC), summing to 83 s.", "r²SCAN relaxation, 5 runs (spin-polarised): from 9 s (6 atoms, 8×8×8 k-mesh, 7 steps) to 43 s (12 atoms, 240 k-points, 9 steps) on 16 vCPUs (AMD EPYC), summing to 97 s.", "r²SCAN single point, 12 runs: from 8 s (6 atoms, 432 k-points, light settings) to 40 s (12 atoms, 242 k-points, spin-polarised, light settings) on 4 vCPUs (AMD EPYC), summing to 3.9 min.", "r²SCAN single point, 5 runs (12 atoms, spin-polarised, light settings): from 19 s to 25 s (both of those: 216 k-points) on 16 vCPUs (AMD EPYC), summing to 1.9 min.", "r²SCAN single point with band energies (6 atoms, 11×11×11 k-mesh, bands at 288 k-points, spin-polarised): 12 s on 16 vCPUs (AMD EPYC).", "r²SCAN single point with density of states (6 atoms, 6×6×6 k-mesh, 12×12×12 k-mesh for the density of states, spin-polarised): 23 s on 4 vCPUs (AMD EPYC).", "r²SCAN+SOC single point with density of states (6 atoms, 6×6×6 k-mesh, 12×12×12 k-mesh for the density of states): 15 s on 16 vCPUs (AMD EPYC).", "Together these used 86 vCPU-minutes."]}}